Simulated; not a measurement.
{"formula": "SrB12H12", "space_group": "P31c", "property": "electronic permittivity and Born charges", "method": {"name": "HSE06 perturbation theory, with the ions held, on the structure from r²SCAN", "program": "dft", "known_error": "In our tests of HSE06 on 19 crystals without moments, the electronic permittivity was typically 2% from the measured one, and at worst 35% too low."}, "notes": ["The indices and the reflectance, at normal incidence, hold well below the gap and above the vibrations, and the polarisability is by Clausius and Mossotti's relation. A single permittivity is a mean over directions, and the single index and the reflectance follow from the mean electronic permittivity. The principal indices are listed lowest first, and the birefringence is their spread.", "Tensors have x along a and y in the plane of a and b, and a Born tensor is that of the atom at its site's listed position, with a row for each direction of the field. An element's sites are numbered in the structure's order.", "The structure's stability wasn't tested in HSE06.", "The remaining notes are on the crystal's structure and ground state.", "The gap in r²SCAN is typically 20 to 30% too narrow, by our tests."], "structure": {"cell": {"a": 7.039, "c": 11.436}, "sites": [["Sr", "2b", "1/3", "2/3", -0.0002], ["B", "6c", 0.0724, 0.4723, 0.3441], ["B", "6c", 0.137, 0.7327, 0.4003], ["B", "6c", 0.1721, 0.5451, 0.4888], ["B", "6c", 0.2128, 0.7084, 0.2552], ["H", "6c", 0.0005, 0.7801, 0.9217], ["H", "6c", 0.0614, 0.4585, 0.573], ["H", "6c", 0.1119, 0.4466, 0.8207], ["H", "6c", 0.1266, 0.7392, 0.1727]], "relaxed_in": "r²SCAN", "starting_structure": "a calculated one from the Materials Project"}, "values": {"electronic_permittivity": 2.91, "refractive_index": 1.7, "principal_refractive_indices": [1.702, 1.702, 1.71], "birefringence": 0.009, "reflectance_below_the_gap": 0.068, "electronic_polarisability_Å3_per_formula_unit": 22.8, "electronic_permittivity_tensor": [[2.9, 0, 0], [0, 2.9, 0], [0, 0, 2.93]], "born_charges_e": [{"site": "Sr", "mean": 2.61, "tensor": [[2.57, 0.01, 0], [-0.01, 2.57, 0], [0, 0, 2.68]]}, {"site": "B1", "mean": 0.04, "tensor": [[0.15, 0.27, 0.19], [0.2, 0.12, 0.11], [0.04, -0.04, -0.15]]}, {"site": "B2", "mean": 0.03, "tensor": [[0.25, -0.16, -0.07], [-0.02, -0.14, 0.02], [-0.07, 0.05, -0.04]]}, {"site": "B3", "mean": 0.04, "tensor": [[-0.05, 0.1, -0.26], [0.04, 0.02, -0.17], [-0.1, -0.13, 0.15]]}, {"site": "B4", "mean": 0.03, "tensor": [[-0.01, -0.02, 0.13], [-0.01, -0.08, -0.01], [0.34, -0.08, 0.18]]}, {"site": "H1", "mean": -0.22, "tensor": [[-0.18, -0.16, -0.07], [-0.09, -0.35, -0.09], [-0.05, -0.09, -0.13]]}, {"site": "H2", "mean": -0.25, "tensor": [[-0.28, -0.17, 0.19], [-0.12, -0.2, 0.14], [0.12, 0.13, -0.27]]}, {"site": "H3", "mean": -0.27, "tensor": [[-0.51, -0.17, 0.03], [-0.2, -0.18, 0], [-0.05, -0.04, -0.12]]}, {"site": "H4", "mean": -0.27, "tensor": [[-0.17, 0.03, -0.1], [0.02, -0.1, 0.02], [-0.2, 0.07, -0.53]]}]}, "ground_state": {"method": "r²SCAN", "program": "dft", "energy_above_hull_meV_per_atom": 0, "magnetic_order": "none"}, "run_times": {"this_property": ["HSE06 single point (50 atoms, 2×2×2 k-mesh): 13 s on 16 vCPUs (AMD EPYC).", "HSE06 DFPT permittivity and Born charges with their ground state (50 atoms, 2×2×2 k-mesh, further k-points of its own for the field's response): 50 s on 16 vCPUs (AMD EPYC).", "Together these used 17 vCPU-minutes."]}}